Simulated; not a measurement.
{"formula": "K2TlCuCl5", "space_group": "P4/mmm", "property": "magnetic ground state among collinear orders", "method": {"name": "r²SCAN+rVV10", "program": "dft", "known_error": "On oxides and halides that come out as metals without a U in our tests, it told rightly whether a magnet has a net moment or is an antiferromagnet in 25 of 44, and gave moments to 32 of 38 that have no magnetic order. Its competing phases and elements may have used any of our builds. Put on one zero, their energies agreed within 0.13 meV per atom in nine of ten, but about one magnetic run in fifty ended in another state."}, "notes": ["The moments are spins alone, and a site's is that within a sphere whose radius is about 0.4 of its atom's shortest bond.", "A label such as Cl2 counts that element's sites, in the structure's order.", "The values with spin–orbit coupling rest on a further run, with no atom moved and the spins started along c. All the others leave it out.", "r²SCAN binds monovalent Cu in halides too weakly against divalent Cu and the metal, by 0.3 to 0.5 eV for each Cu atom in our tests against measurement. So it makes the real CuCl, CuBr and CuI unstable, and halides with less Cu too stable.", "Without a U, r²SCAN+rVV10 can turn an insulating oxide or halide with moments into a metal.", "r²SCAN+rVV10 can give a metal moments that are too large, or that the real one lacks, and can choose the wrong order."], "caution": "Some of these results are doubtful; see the notes after them.", "structure": {"cell": {"a": 4.66, "c": 10.95}, "sites": [["K", "2g", 0, 0, 0.2924], ["Tl", "1c", 0.5, 0.5, 0], ["Cu", "1d", 0.5, 0.5, 0.5], ["Cl", "1a", 0, 0, 0], ["Cl", "2e", 0, 0.5, 0.5], ["Cl", "2h", 0.5, 0.5, 0.2709]], "relaxed_in": "r²SCAN+rVV10", "starting_structure": "a calculated one from the Alexandria database"}, "values": {"magnetic_order": "ferromagnetic", "kind_of_order_is_decided_in_this_method": true, "net_moment_μB_per_formula_unit": 0.51, "magnetisation_T": 0.025, "site_moments_μB": {"Cu": 0.28, "Cl2": 0.03, "Cl3": 0.05}, "spin_polarisation_at_fermi_level_percent": -14, "with_spin_orbit": {"sizes_of_spin_moments_μB": {"Cu": 0.3}, "net_spin_moment_μB_per_formula_unit": 0.53}, "without_it_on_the_same_k_points": {"sizes_of_spin_moments_μB": {"Cu": 0.31}, "net_spin_moment_μB_per_formula_unit": 0.53}, "list_of_orders": [{"order": "parallel spins", "energy_meV_per_magnetic_atom": -13.3}, {"order": "no moments", "energy_meV_per_magnetic_atom": 0}]}, "ground_state": {"method": "r²SCAN+rVV10", "program": "dft", "energy_above_hull_meV_per_atom": 24}, "notes_on_the_results": {"notes": ["By their coarse meshes of k-points, the list's energies can be several meV off.", "The polarisation is averaged over about 0.1 eV, and is negative since it favours the minority spin.", "The pairs that Cl bridges at over 140° are Cu–Cl–Cu at 4.66 Å (180°).", "This is the lowest state found from five collinear starts. The list's distances and energies, per Cu, are from rougher runs with fewer k-points, on the structure relaxed from parallel spins. With the two compared states relaxed and with the full k-points, the best other state lies 6.1 meV per Cu higher."]}}